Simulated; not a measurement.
{"formula": "RbAcNb2O7", "space_group": "P4/mmm", "property": "spin–orbit splittings at the band edges", "method": {"name": "r²SCAN with spin–orbit coupling", "program": "dft", "known_error": "In our tests on 11 semiconductors with no atom heavier than tellurium, r²SCAN's split-off energies were typically 5% under the measured ones (in Carrier and Wei, arXiv:cond-mat/0403409), while its gaps are usually too narrow, and its spin splittings have had only one test against measurement (Sakano et al., arXiv:1205.3005)."}, "notes": ["The bands, and so the gap, were made self-consistent with spin–orbit coupling, with no atom moved.", "The crystal has an inversion, which with time reversal keeps every level twofold, so no band's spins are split.", "The remaining notes are on the crystal's structure and ground state.", "The gap in r²SCAN is typically 20 to 30% too narrow, by our tests.", "With spin–orbit coupling a gap in r²SCAN is usually too narrow, so it needn't be nearer the real one than the gap without."], "values": {"r²SCAN_gap_without_the_coupling_eV": 2.07, "r²SCAN_gap_with_the_coupling_eV": 1.97, "valence_top_at": "A", "conduction_bottom_at": "Γ", "valence_spin_splitting_meV": 0, "valence_spin_splitting_coefficient_α_eV_Å": 0, "conduction_spin_splitting_meV": 0, "conduction_spin_splitting_coefficient_α_eV_Å": 0}, "structure": {"cell": {"a": 3.904, "c": 11.283}, "sites": [["Rb", "1a", 0, 0, 0], ["Ac", "1b", 0, 0, 0.5], ["Nb", "2h", 0.5, 0.5, 0.2907], ["O", "1d", 0.5, 0.5, 0.5], ["O", "2h", 0.5, 0.5, 0.134], ["O", "4i", 0, 0.5, 0.3276]], "relaxed_in": "r²SCAN", "starting_structure": "a calculated one from the Alexandria database"}, "ground_state": {"method": "r²SCAN", "program": "dft", "energy_above_hull_meV_per_atom": 3, "magnetic_order": "none"}, "notes_on_the_results": {"notes": ["Without the coupling, neither edge is a threefold level that lies clear of the other bands, so no split-off energy is given."]}, "run_times": {"this_property": ["r²SCAN+SOC single point with band energies (11 atoms, 50 k-points, with a search for the band edges over many further k-points): 57 s on 16 vCPUs (Intel Xeon)."]}}